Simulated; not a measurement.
{"formula": "NH4NaMnP2O7·3H2O", "space_group": "Cc", "property": "dielectric response", "method": {"name": "r²SCAN+U (U = 1.7 eV on Mn) finite displacements for the vibrations and the Born charges, by forces and Berry phases, and HSE06 perturbation theory for the electronic permittivity, at 0 K, in its magnetic order", "program": "dft", "known_error": "In our tests of this method on magnetic insulators in which HSE06 gave a value, most of them with a U, the electronic permittivity was typically 5% from the measured one (12 crystals, whose mean errors reached 10%), and the static one typically 7% (15, many measured at room temperature, whose mean errors reached 21%), but no tested crystal was molecular or hydrogen-bonded."}, "notes": ["Perturbation theory here doesn't take r²SCAN with spin, so the electronic permittivity is HSE06's, on the same structure.", "Harmonic stretches of bonds to H lie several per cent above the real ones.", "Any group that turns in the real crystal, and would add to the static permittivity, is held here in one orientation.", "The indices and the reflectance, at normal incidence, hold well below the gap and above the vibrations, and the polarisability is by Clausius and Mossotti's relation. A single permittivity is a mean over directions, and the single index and the reflectance follow from the mean electronic permittivity. The principal indices are listed lowest first, and the birefringence is their spread.", "Tensors have x along a and y in the plane of a and b, and a Born tensor is that of the atom at its site's listed position, with a row for each direction of the field. An element's sites are numbered in the structure's order.", "The listed frequencies are harmonic, at Γ and transverse, with each degenerate set given once. Stability away from Γ wasn't calculated.", "The static permittivity is for a cell that keeps its shape, so it leaves out any part from a piezoelectric strain.", "The remaining notes are on the crystal's structure and ground state.", "In our tests on oxides of divalent Mn or Ni, the gap in r²SCAN with a U was mostly too narrow, by up to 1.8 eV.", "r²SCAN+U can choose the wrong magnetic order, or give one to a crystal that really has none."], "structure": {"cell": {"a": 10.067, "b": 16.268, "c": 5.575, "beta": 103.93}, "sites": [["Na", "4a", 0.0053, 0.0606, 0.0015], ["Mn", "4a", 0.0378, 0.2569, 0.7725], ["P", "4a", 0.3312, 0.3727, 0.9028], ["P", "4a", 0.3508, 0.2123, 0.6939], ["O", "4a", 0.1506, 0.1811, 0.0989], ["O", "4a", 0.1553, 0.0375, 0.7353], ["O", "4a", 0.1764, 0.3605, 0.8579], ["O", "4a", 0.1958, 0.2023, 0.5991], ["O", "4a", 0.3646, 0.4559, 0.8134], ["O", "4a", 0.3819, 0.3096, 0.7132], ["O", "4a", 0.405, 0.038, 0.2492], ["O", "4a", 0.403, 0.177, 0.9538], ["O", "4a", 0.4085, 0.3488, 0.1619], ["O", "4a", 0.4285, 0.1806, 0.5111], ["N", "4a", 0.1418, 0.4356, 0.3189], ["H", "4a", 0.0552, 0.4724, 0.2898], ["H", "4a", 0.1476, 0.4018, 0.4763], ["H", "4a", 0.1355, 0.3971, 0.1696], ["H", "4a", 0.1581, 0.0915, 0.6617], ["H", "4a", 0.1591, 0.1949, 0.2738], ["H", "4a", 0.2441, 0.1757, 0.08], ["H", "4a", 0.2279, 0.4728, 0.3381], ["H", "4a", 0.2429, 0.0119, 0.7349], ["H", "4a", 0.3958, 0.0691, 0.0966], ["H", "4a", 0.4133, 0.0831, 0.3698]], "relaxed_in": "r²SCAN+U (U = 1.7 eV on Mn)", "starting_structure": "a measured one from the Crystallography Open Database"}, "values": {"static_permittivity": 6.64, "electronic_permittivity": 2.42, "ionic_permittivity": 4.21, "refractive_index": 1.56, "principal_refractive_indices": [1.554, 1.557, 1.559], "birefringence": 0.004, "reflectance_below_the_gap": 0.047, "electronic_polarisability_Å3_per_formula_unit": 17.0, "static_permittivity_tensor": [[6.41, 0, -0.65], [0, 6.55, 0], [-0.65, 0, 6.96]], "electronic_permittivity_tensor": [[2.43, 0, 0], [0, 2.42, 0], [0, 0, 2.43]], "born_charges_e": [{"site": "Na", "mean": 1.13, "tensor": [[1.15, 0.02, -0.03], [0.01, 1.16, 0.03], [-0.05, -0.05, 1.08]]}, {"site": "Mn", "mean": 2.38, "tensor": [[2.67, 0.01, 0.07], [0.11, 2.11, 0.12], [0.18, 0.2, 2.36]]}, {"site": "P1", "mean": 3.25, "tensor": [[3.12, -0.18, 0.4], [-0.11, 3.53, 0.02], [0.16, -0.04, 3.1]]}, {"site": "P2", "mean": 3.33, "tensor": [[3.35, -0.39, -0.12], [0.01, 3.02, 0.1], [-0.09, 0.34, 3.62]]}, {"site": "O1", "mean": -1.12, "tensor": [[-1.05, 0.09, 0.04], [0.03, -0.84, 0.09], [0.19, 0.07, -1.46]]}, {"site": "O2", "mean": -1.02, "tensor": [[-1.0, 0.1, -0.05], [0.16, -1.21, 0.02], [-0.1, -0.01, -0.85]]}, {"site": "O3", "mean": -1.66, "tensor": [[-2.24, -0.31, -0.19], [-0.19, -1.38, -0.12], [-0.1, -0.12, -1.35]]}, {"site": "O4", "mean": -1.68, "tensor": [[-2.22, 0.07, -0.17], [-0.14, -1.21, -0.12], [-0.24, -0.13, -1.62]]}, {"site": "O5", "mean": -1.57, "tensor": [[-1.32, -0.01, 0.01], [-0.13, -2.21, 0.34], [0.04, 0.24, -1.17]]}, {"site": "O6", "mean": -1.69, "tensor": [[-1.17, 0.33, 0.26], [0.24, -2.53, -0.6], [0.27, -0.63, -1.38]]}, {"site": "O7", "mean": -1.15, "tensor": [[-1.16, 0.1, 0.01], [0.02, -1.29, -0.06], [-0.03, -0.08, -1.01]]}, {"site": "O8", "mean": -1.68, "tensor": [[-1.35, 0.02, -0.15], [-0.01, -1.36, 0.31], [-0.19, 0.28, -2.32]]}, {"site": "O9", "mean": -1.56, "tensor": [[-1.33, 0.35, -0.49], [0.27, -1.42, 0.27], [-0.45, 0.38, -1.95]]}, {"site": "O10", "mean": -1.71, "tensor": [[-1.83, 0.22, 0.74], [0.25, -1.39, -0.3], [0.76, -0.29, -1.91]]}, {"site": "N", "mean": -0.76, "tensor": [[-0.83, 0.03, 0.02], [-0.08, -0.79, -0.04], [0.01, -0.05, -0.68]]}, {"site": "H1", "mean": 0.55, "tensor": [[0.77, -0.35, 0.09], [-0.39, 0.63, -0.05], [0.09, -0.05, 0.24]]}, {"site": "H2", "mean": 0.43, "tensor": [[0.3, 0.03, 0.03], [0.04, 0.34, -0.2], [0.01, -0.17, 0.66]]}, {"site": "H3", "mean": 0.52, "tensor": [[0.46, -0.05, -0.22], [-0.04, 0.41, 0.3], [-0.18, 0.26, 0.7]]}, {"site": "H4", "mean": 0.53, "tensor": [[0.38, 0.12, 0.01], [0.07, 0.86, -0.08], [0.05, -0.04, 0.34]]}, {"site": "H5", "mean": 0.63, "tensor": [[0.36, -0.01, 0], [-0.01, 0.29, 0.06], [-0.12, 0.13, 1.24]]}, {"site": "H6", "mean": 0.54, "tensor": [[0.8, -0.02, -0.22], [0.02, 0.37, -0.01], [-0.25, -0.02, 0.46]]}, {"site": "H7", "mean": 0.58, "tensor": [[0.68, 0.36, -0.01], [0.54, 0.77, -0.01], [0.02, 0.02, 0.3]]}, {"site": "H8", "mean": 0.56, "tensor": [[0.73, -0.32, 0.04], [-0.37, 0.57, 0.03], [0.06, 0.02, 0.38]]}, {"site": "H9", "mean": 0.54, "tensor": [[0.36, 0.02, 0], [0.05, 0.67, -0.23], [-0.02, -0.2, 0.59]]}, {"site": "H10", "mean": 0.62, "tensor": [[0.35, -0.12, -0.08], [-0.05, 0.9, 0.4], [-0.03, 0.39, 0.62]]}], "infrared_active_frequencies_cm-1": [84, 86, 94, 99, 104, 105, 114, 121, 124, 124, 134, 135, 136, 139, 146, 147, 151, 158, 161, 161, 164, 168, 174, 179, 183, 187, 188, 190, 191, 196, 199, 205, 212, 215, 222, 223, 227, 230, 236, 248, 249, 254, 254, 260, 266, 268, 284, 293, 295, 316, 318, 333, 334, 343, 350, 369, 379, 393, 394, 438, 444, 454, 458, 460, 468, 473, 478, 488, 496, 499, 515, 523, 523, 538, 549, 561, 570, 572, 580, 600, 602, 615, 620, 642, 653, 686, 697, 717, 738, 743, 769, 777, 801, 804, 849, 878, 895, 902, 905, 973, 976, 1021, 1022, 1060, 1060, 1089, 1093, 1108, 1139, 1157, 1171, 1442, 1450, 1491, 1503, 1512, 1555, 1653, 1656, 1668, 1683, 1696, 1701, 1730, 1736, 1757, 1768, 3068, 3074, 3117, 3124, 3253, 3254, 3355, 3355, 3366, 3367, 3376, 3380, 3508, 3513, 3531, 3533, 3586, 3587, 3604, 3611], "permittivity_that_each_adds": [0.05, 0.04, 0.03, 0.08, 0.03, 0.09, 0.02, 0.01, 0.15, 0.01, 0.0, 0.11, 0.17, 0.0, 0.07, 0.13, 0.03, 0.03, 0.05, 0.24, 0.1, 0.01, 0.06, 0.33, 0.11, 0.01, 0.04, 0.14, 0.08, 0.04, 0.04, 0.0, 0.12, 0.14, 0.05, 0.01, 0.01, 0.03, 0.02, 0.01, 0.02, 0.01, 0.22, 0.01, 0.01, 0.17, 0.02, 0.0, 0.02, 0.0, 0.0, 0.0, 0.01, 0.01, 0.0, 0.0, 0.0, 0.01, 0.0, 0.01, 0.0, 0.01, 0.03, 0.01, 0.01, 0.01, 0.0, 0.0, 0.01, 0.01, 0.0, 0.0, 0.01, 0.06, 0.13, 0.0, 0.01, 0.02, 0.02, 0.01, 0.0, 0.03, 0.0, 0.03, 0.0, 0.01, 0.0, 0.02, 0.0, 0.01, 0.02, 0.0, 0.0, 0.0, 0.0, 0.04, 0.0, 0.07, 0.01, 0.0, 0.0, 0.01, 0.01, 0.0, 0.08, 0.0, 0.04, 0.04, 0.0, 0.02, 0.01, 0.01, 0.0, 0.0, 0.01, 0.0, 0.0, 0.0, 0.0, 0.0, 0.01, 0.0, 0.0, 0.0, 0.0, 0.0, 0.0, 0.0, 0.0, 0.0, 0.01, 0.0, 0.0, 0.0, 0.01, 0.0, 0.0, 0.0, 0.01, 0.0, 0.0, 0.0, 0.01, 0.01, 0.0, 0.0, 0.0], "other_optical_frequencies_cm-1": [], "highest_polar_longitudinal_frequency_cm-1": 3613}, "ground_state": {"method": "r²SCAN+U", "program": "dft", "energy_above_hull_meV_per_atom": 0, "magnetic_order": "antiferromagnetic"}, "notes_on_the_results": {"notes": ["Of the 4.21 that the ions add to the mean permittivity, 0.33 comes from the vibration at 179 cm⁻¹ (kinetic energy 52% O and 31% Mn). The lowest vibration that adds 0.1 or more is at 124 cm⁻¹ (51% O, 28% N and 13% H), and adds 0.15. The polar vibrations' mean frequency, weighted by what each adds and taken over inverse squares, is 184 cm⁻¹. That leaves out those under 94 cm⁻¹, which together add only 0.09.", "The lowest optical vibration's kinetic energy is 60% O, 18% Mn and 15% P, and the highest one's 93% H.", "For comparison, the crystal was relaxed again and calculated wholly in PBEsol, with a U of 3.9 eV on Mn. Its volume there is 0.1% smaller. Its gap on the k-mesh is then 4.05 eV. That gives a mean electronic permittivity of 2.62 and a static one of 7.27, with the lowest vibration at 80 cm⁻¹. That relaxation, and any run in PBEsol with phonons or Berry phases, count in this record's times, but not in its values."]}, "run_times": {"this_property": ["r²SCAN+U finite-difference Γ-point phonons with their ground state (50 atoms, 24 k-points, spin-polarised): 78 min on 16 vCPUs (Intel Xeon).", "r²SCAN+U single point with Berry-phase polarisation, 151 runs (50 atoms, 36 k-points, spin-polarised): 16 s to 1.7 min each on 16 vCPUs, summing to 1.8 h.", "HSE06 single point (50 atoms, 9 k-points, spin-polarised): 56 s on 16 vCPUs (Intel Xeon).", "HSE06 DFPT permittivity and Born charges with their ground state (50 atoms, 9 k-points, further k-points of its own for the field's response, spin-polarised): 12 min on 32 vCPUs (Intel Xeon).", "PBEsol+U single point (50 atoms, 24 k-points, spin-polarised): 22 s on 16 vCPUs (Intel Xeon).", "PBEsol+U relaxation, 2 runs (50 atoms, spin-polarised): 49 s (112 k-points, 2 steps) and 77 s (24 k-points, 11 steps) on 16 vCPUs.", "PBEsol+U single point with band energies, 2 runs (50 atoms, 112 k-points, spin-polarised): 2.6 min (bands at 21 k-points) and 3.1 min (bands at 70 k-points) on 16 vCPUs (Intel Xeon).", "PBEsol+U DFPT Γ-point phonons, permittivity and Born charges with their ground state (50 atoms, 24 k-points, further k-points of its own for the field's response, spin-polarised): 17 min on 16 vCPUs (Intel Xeon).", "Together these used 63 vCPU-hours."]}}